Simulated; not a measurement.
{"formula": "Y3NiAlS7", "space_group": "P6_3", "property": "Bader charges", "method": {"name": "r²SCAN, with Bader's analysis of the density", "program": "our DFT code", "known_error": "In our tests on over 100 crystals, our DFT code's and VASP's mean charges of an element differed by 0.01 e in the median, and by about 0.3 e at most, in perchlorates, where our DFT code's match a calculation with all the electrons."}, "notes": ["Sites are numbered by element in the order of the structure's list, and are given only where an element's atoms differ by 0.05 e or more.", "A Bader charge is not an oxidation state: in a salt it's usually smaller, and in an alloy it also counts how the atoms share the space.", "Our own script averages the atoms' charges, and gives any maximum of the density on a bond between two like atoms of a non-metal or metalloid to those atoms.", "The remaining notes are on the crystal's structure and ground state.", "r²SCAN can choose the wrong magnetic order, or give one to a crystal that really has none."], "caution": "The crystal's structure or ground state is in some doubt; see the notes after the results.", "values": {"mean_charges_e": {"Y": 2.06, "Ni": 0.81, "Al": 2.36, "S": -1.34}, "charges_of_unlike_sites_e": {"S1": -1.45, "S2": -1.44, "S3": -1.19}, "mean_basin_volumes_Å3": {"Y": 14.5, "Ni": 10.4, "Al": 4.9, "S": 26.5}}, "structure": {"cell": {"a": 9.577, "c": 6.148}, "sites": [["Y", "6c", 0.1545, 0.3769, 0], ["Ni", "2a", 0, 0, 0.3337], ["Al", "2b", "1/3", "2/3", 0.4258], ["S", "2b", "1/3", "2/3", 0.7882], ["S", "6c", 0.0906, 0.5693, 0.2717], ["S", "6c", 0.1003, 0.2315, 0.5944]], "relaxed_in": "r²SCAN", "starting_structure": "a calculated one from the Materials Project"}, "ground_state": {"method": "r²SCAN", "program": "our DFT code", "energy_above_hull_meV_per_atom": 3, "magnetic_order": "antiferromagnetic"}, "notes_on_the_results": {"notes": ["The remaining notes are on the crystal's structure and ground state.", "Without a U, the gap in r²SCAN of a compound with moments on an open d shell can be several times too narrow."]}, "run_times": {"this_property": ["Our DFT code, r²SCAN single point with Bader charges (24 atoms, 96 k-points, spin-polarised): 44 s on 16 vCPUs (AMD EPYC)."]}}